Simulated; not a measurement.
{"formula": "KCrO3(IO3)", "space_group": "P2_1/c", "property": "refractive index and optical absorption", "method": {"name": "r²SCAN+rVV10 by independent particles, moved to HSE06's gap, without excitons, local fields, phonons or spin–orbit coupling", "program": "dft", "known_error": "In our tests on 54 crystals with direct gaps over 1.2 eV, it missed the refractive index measured below the gap by 3% on average, while Abbe numbers were about a quarter too high, and absorption near the edge was often only half the measured."}, "notes": ["If p, d or f levels of I form a band edge, spin–orbit coupling mixes them, which can brighten a weak or forbidden transition, though not one that parity forbids, and can shrink the spread between polarisations.", "The chromate ion also absorbs light below this gap, by an excitation within the ion, so the gap is no edge of absorption. The onsets and the Abbe number are then too high, and the index too low.", "The onsets share the error of HSE06's gap. We have no test on chromates, and in our tests on 35 oxides of other early transition metals with wide gaps, HSE06 lay 1.0 eV above the measured edge of absorption on average.", "The remaining notes are on the crystal's structure and ground state.", "In a chromate or an alkali metal's vanadate, the gap in r²SCAN+rVV10 can be too wide, as four were by 15 to 23% in our tests."], "values": {"refractive_index_at_long_wavelengths": 2.02, "electronic_permittivity": 4.07, "refractive_index_at_589_nm": 2.09, "refractive_index_at_589_nm_by_polarisation": {"nearly perpendicular to the bc plane": 2.05, "along b": 2.06, "at 7° from c": 2.17}, "birefringence_at_long_wavelengths": 0.105, "birefringence_at_589_nm": 0.119, "abbe_number": 19, "onset_of_direct_absorption_at_1_per_μm_eV": 4.17, "onset_above_band_gap_eV": 0.03, "onset_of_direct_absorption_at_10_per_μm_eV": 4.26, "direct_absorption_at_589_nm_per_μm": 0, "efficiency_of_an_ideal_solar_cell_0.5_μm_thick_by_direct_absorption_percent": 0.0}, "structure": {"cell": {"a": 8.964, "b": 4.61, "c": 13.905, "beta": 106.79}, "sites": [["K", "4e", 0.0918, 0.092, 0.1667], ["Cr", "4e", 0.2215, 0.527, 0.9747], ["I", "4e", 0.4296, 0.6499, 0.3375], ["O", "4e", 0.1216, 0.0948, 0.3675], ["O", "4e", 0.1161, 0.756, 0.5163], ["O", "4e", 0.2354, 0.5863, 0.2625], ["O", "4e", 0.2871, 0.2319, 0.554], ["O", "4e", 0.3841, 0.7262, 0.9585], ["O", "4e", 0.4511, 0.0152, 0.2927]], "relaxed_in": "r²SCAN+rVV10", "starting_structure": "a calculated one from the Materials Project"}, "ground_state": {"method": "r²SCAN+rVV10", "program": "dft", "energy_above_hull_meV_per_atom": 4, "magnetic_order": "none"}, "notes_on_the_results": {"notes": ["Every transition is moved up by 1.13 eV, which makes the least direct gap 4.16 eV, as in HSE06. That is also its band gap, to within 0.02 eV.", "The transition across r²SCAN+rVV10's least direct gap, at Γ, is forbidden or nearly so: its Kane energy 2|p|²/m is under 0.01 eV. The first transition at that point whose mean Kane energy is 1 eV or more lies 1.50 eV higher.", "Some polarisation reaches 1 per μm at 4.16 eV, and at 4.24 eV all of them do, a spread of 0.09 eV. The first polarisation lies at 6° from c and the last at 5° from a, 73° apart.", "Up to 11 eV, the mean ε₂, smoothed by 0.1 eV, has 6 peaks, of which the lowest in energy and the most prominent are 4.5 at 4.7 eV, 4.6 at 6.2 eV, 4.7 at 8.2 eV and 4.2 at 9.0 eV."]}, "run_times": {"this_property": ["HSE06 single point with band energies (36 atoms, 18 k-points, bands at 8 k-points): 30 s on 16 vCPUs (AMD EPYC).", "r²SCAN+rVV10 single point with independent-particle optics (36 atoms, 36 k-points, 18-point k-mesh for the optics, 286 bands, k·p interpolation between the k-points): 78 s on 16 vCPUs (Intel Xeon).", "r²SCAN+rVV10 single point with independent-particle optics (36 atoms, 36 k-points, 1 k-point for the optics, 78 empty bands): 34 s on 16 vCPUs (Intel Xeon).", "Together these used 38 vCPU-minutes."]}}